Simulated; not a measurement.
{"formula": "Sc3Pd2Zn9", "space_group": "Immm", "property": "plasma frequency and Fermi velocity", "method": {"name": "r²SCAN", "program": "The DFT code and BoltzTraP2 26.3.1", "known_error": "In our tests on 28 metals, its plasma frequencies missed the measured ones by 13% in the median and were mostly too high, most of all in the magnets Fe and FeSn, at 1.7 and 2.6 times the measured."}, "notes": ["BoltzTraP2 interpolated the bands from 3194 irreducible k-points. The sums over the Fermi surface are at 300 K, without spin–orbit coupling. The plasma frequency is Drude's, unscreened. All electrons are taken to have one mean free path λ, which isn't calculated. Correlations that make electrons heavier are left out."], "structure": {"cell": {"a": 4.228, "b": 8.553, "c": 12.444}, "sites": [["Sc", "2a", 0, 0, 0], ["Sc", "4i", 0, 0, 0.3003], ["Pd", "4h", 0, 0.183, 0.5], ["Zn", "2d", 0.5, 0, 0.5], ["Zn", "8l", 0, 0.2791, 0.1322], ["Zn", "8l", 0, 0.3594, 0.3328]], "relaxed_in": "r²SCAN", "starting_structure": "a calculated one from the Alexandria database"}, "values": {"plasma_frequency_eV": 3.76, "rms_fermi_velocity_1e5_m_per_s": 4.06, "resistivity_times_mean_free_path_1e-16_ohm_m2": 15.4, "lowest_plasma_frequency_eV": 3.12, "highest_plasma_frequency_eV": 4.52, "resistivity_times_mean_free_path_along_best_axis_1e-16_ohm_m2": 11.5, "resistivity_times_mean_free_path_along_worst_axis_1e-16_ohm_m2": 21.1}, "ground_state": {"method": "r²SCAN", "program": "dft", "energy_above_hull_meV_per_atom": 22, "magnetic_order": "none"}, "notes_on_the_results": {"notes": ["The plasma frequency is 4.52 eV along a, 3.48 along b and 3.12 along c, with a root mean square of 3.76. On their own k-mesh, these sums have 0.53 states per eV and atom at the Fermi level.", "The resistivity times λ is 11.5 × 10⁻¹⁶ Ω m² along a, 16.5 along b and 21.1 along c, with a harmonic mean of 15.4."]}, "run_times": {"this_property": ["r²SCAN single point with band energies, 11 runs (14 atoms, 288 k-points): from 15 s (bands at 64 k-points) to 68 s (bands at 1,065 k-points) on 16 vCPUs (AMD EPYC), summing to 7.1 min.", "BoltzTraP2, band interpolation and Boltzmann transport, 4 runs (14 atoms, 8 bands): from 4 s (64 irreducible k-points) to 9 s (1,151 irreducible k-points) on 4 vCPUs (AMD EPYC), summing to 23 s.", "BoltzTraP2, band interpolation and Boltzmann transport (14 atoms, 8 bands, 3,194 irreducible k-points): 36 s on 32 vCPUs (AMD EPYC).", "Together these used 2.2 vCPU-hours."]}}